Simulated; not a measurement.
{"formula": "Mo2CrMn5B2", "space_group": "P4/mbm", "property": "a calculation that gave no result", "of": {"calculation": "magnetocrystalline anisotropy", "settings": {"functional": "r2SCAN", "self-consistent": false}}, "method": {"name": "magnetocrystalline anisotropy, for the crystal as relaxed in r²SCAN", "program": "dft"}, "notes": ["The remaining notes are on the crystal's structure and ground state.", "r²SCAN puts the magnetic metals Cr, Fe and Co too low in energy beside many of their compounds, so one that has been made can seem unstable, most of all where that element is among its competing phases.", "A non-collinear magnetic order, of which none was calculated, may be lower.", "r²SCAN can give a metal moments that are too large, or that the real one lacks, and can choose the wrong order."], "caution": "The crystal's structure or ground state is in some doubt; see the notes after the results.", "structure": {"cell": {"a": 8.546, "c": 3.127}, "sites": [["Mo", "4g", 0.1727, 0.6727, 0], ["Cr", "2a", 0, 0, 0], ["Mn", "2c", 0, 0.5, 0.5], ["Mn", "8j", 0.0678, 0.2133, 0.5], ["B", "4g", 0.3826, 0.8826, 0]], "relaxed_in": "r²SCAN", "starting_structure": "a calculated one from the Alexandria database"}, "ground_state": {"method": "r²SCAN", "program": "dft", "energy_above_hull_meV_per_atom": 162, "magnetic_order": "ferrimagnetic", "kind_of_order_is_decided_in_this_method": false}, "notes_on_the_results": {"notes": ["The anisotropy is not settled, since the spins' response to spin–orbit coupling comes out unstable. An unstable response may be the method's fault, or the calculated collinear order may be no minimum.", "The remaining notes are on the crystal's structure and ground state.", "The magnetic order is undecided, since the lowest states are too close to rank with confidence.", "In its magnetic order, a distortion shifts atoms by up to 0.02 Å, which is averaged out in the structure that is given."]}, "run_times": {"this_calculation": ["r²SCAN single point with force-theorem magnetic anisotropy, stopped by an error, 3 runs (20 atoms, 162 k-points, spin-polarised): 96 s to 2.4 min each on 16 vCPUs, summing to 5.8 min."]}}